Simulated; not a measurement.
{"formula": "NiInIO6", "space_group": "P4_2nm", "property": "orbital make-up of the electronic states", "method": {"name": "r²SCAN, with Löwdin's projections of the states", "program": "our DFT code", "known_error": "In our tests on 61 crystals, our DFT code and VASP agreed within 0.05 eV on a centre and 1 point on a share nine times in ten, but another choice of orbitals often changes a share by 10 to 60% of itself, and typically moves a centre by 0.1 eV, or by 0.3 for an early metal's d and 0.7 for a metal's p."}, "notes": ["Our DFT code projects the states on free atoms' orbitals, made orthogonal by Löwdin's method, and our own script averages over energy, so counts and shares are approximate.", "A shell's centre is the mean energy of the middle 80% of its filled states, over all its element's atoms, and its marks are the means around their 10% and 90% points. Its count includes its share of the bonds, so a formally empty shell has one too.", "What a shell has below the lowest energy that is counted, as in the 2s bands of N, O and F, is left out, so its count can be short.", "Energies are from the valence-band top, and states are counted down to −12 eV, or −17 for In 5s. A shell may have gaps between its marks, so its centre is a mean and needn't be a level. Weight in a distant band can pull a mark far out, and the centre too.", "The shares of the highest filled and the lowest empty state are means over any states that are degenerate with them. Those within 0.3 eV can differ, since a flatter band nearby can outweigh that state.", "These states are calculated without spin–orbit coupling, which would split I 5p and In 5p.", "The remaining notes are on the crystal's structure and ground state.", "r²SCAN can choose the wrong magnetic order, or give one to a crystal that really has none."], "caution": "Some of these results are doubtful; see the notes after them.", "values": {"filled_shells": {"Ni 3d": {"electrons_per_atom": 8.2, "centre_eV": -1.43, "lower_mark_eV": -4.2, "upper_mark_eV": -0.2}, "In 5s": {"electrons_per_atom": 0.5, "centre_eV": -6.25, "lower_mark_eV": -9.4, "upper_mark_eV": -3.5}, "In 5p": {"electrons_per_atom": 0.7, "centre_eV": -4.72, "lower_mark_eV": -8.3, "upper_mark_eV": -2.3}, "I 5p": {"electrons_per_atom": 1.5, "centre_eV": -7.06, "lower_mark_eV": -7.8, "upper_mark_eV": -4.6}, "O 2p": {"electrons_per_atom": 4.9, "centre_eV": -3.25, "lower_mark_eV": -6.8, "upper_mark_eV": -1.0}}, "shares_within_0.3_eV_of_the_valence_band_top_percent": {"Ni 3d": 67, "O 2p": 32, "the rest": 1}, "shares_within_0.3_eV_of_the_conduction_band_bottom_percent": {"O 2p": 35, "In 5s": 14, "Ni 3d": 1, "In 5p": 1, "the rest": 50}, "shares_of_the_highest_filled_state_percent": {"Ni 3d": 65, "O 2p": 35, "the rest": 1}, "shares_of_the_lowest_empty_state_percent": {"O 2p": 30, "In 5s": 16, "the rest": 54}}, "structure": {"cell": {"a": 4.716, "c": 9.305}, "sites": [["Ni", "2a", 0, 0, 0], ["In", "2a", 0, 0, 0.3293], ["I", "2a", 0, 0, 0.6655], ["O", "4c", 0.1821, 0.1821, 0.8217], ["O", "4c", 0.1924, 0.1924, 0.5162], ["O", "4c", 0.2162, 0.2162, 0.161]], "relaxed_in": "r²SCAN", "starting_structure": "a calculated one from the Alexandria database"}, "ground_state": {"method": "r²SCAN", "program": "our DFT code", "energy_above_hull_meV_per_atom": 2, "magnetic_order": "antiferromagnetic"}, "notes_on_the_results": {"notes": ["The rest of the states lies in shells that aren't named, such as most elements' outer s, or in no orbital, as between the atoms. At the conduction-band bottom it is so large that the named shells are a poor description. Most metals' empty p shells aren't projected on, so their neighbours' counts and shares take in part of that weight.", "The remaining notes are on the crystal's structure and ground state.", "Without a U, the gap in r²SCAN of a compound with moments on an open d shell can be several times too narrow."]}, "run_times": {"this_property": ["Our DFT code, r²SCAN single point with density of states (36 atoms, 54 k-points, 432-point k-mesh for the density of states, spin-polarised): 7.1 min on 16 vCPUs (AMD EPYC)."]}}